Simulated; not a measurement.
{"step": "MoO2Cl2* → MoOCl2* + O*", "covered_by": "I*, 8 in the cell, or 5.9 a nm²", "face": "Mo₃Si(110)", "about": "Part of a network of reactions for the thermal atomic layer deposition of Mo3Si on itself. The slab was cut from the crystal at rev-vdW-DF2's lattice (a = 4.891 Å), and is 6.7 Å thick, with its lowest 44% of atoms held and Si outermost. In rev-vdW-DF2 it had the lowest surface energy of 15 endings of 5 low-index faces that aren't polar, each in its smallest cell, at chemical potentials midway between those of the film's equilibria with its two neighbouring solids. In rev-vdW-DF2's tests of this slab with Cl, CO and an adatom, a finer k-mesh than the energies' moved an energy of adsorption by up to 0.008 eV (0.5%), a wider cell (where the site was the same) by 0.005 eV (0.3%), and more held layers by 0.05 eV (3.1%), where the percentages are of those energies' mean size.", "method": "Plane-wave PAW DFT in our DFT code. rev-vdW-DF2 made the structures and vibrations, from starts that learned potentials proposed, and r²SCAN+rVV10, optB88-vdW and RPBE are single points on those structures. optB88-vdW is close kin to rev-vdW-DF2, so their agreement shows little. RPBE has no dispersion, so it binds large fragments too weakly, to the slab and to each other. A star marks what is adsorbed. Energies are electronic, with no zero-point energy unless they say so. PET-MAD ran with D3 dispersion. The slab is Mo48Si24, with its lowest 32 atoms held, in a cell of 1.35 nm² by 22.5 Å, with a dipole correction. Its k-mesh is 2×2 shifted for structures and 3×3 shifted for energies, which are extrapolated from a Gaussian smearing of 0.2 eV. Each energy had a search for lower electronic states. rev-vdW-DF2's also tested for a magnet, and the other methods have spin only where it found one. In a bond or a structure the slab's atoms are marked (s) and the layer's (l), and z is from the slab's highest atom under the layer alone. Atoms count as bonded within 1.22 times the sum of their covalent radii plus 0.1 Å, and hollows of different stacking aren't told apart. Wavenumbers are with the slab held still, so by the reduced mass the stretch of a bond to one of its atoms is too low, by up to about half where that atom is much the lighter. The layer is held still too, so the stretch of a heavy atom's bond to one of its light atoms can be several times too low. The layer's copies are spectators, and whatever the equation names is added to them. Every structure has that same count, which stay whole on the slab but are arranged anew, and its energy is taken against the layer alone, as its own search arranged it, which needn't be the lowest way. What is added can squeeze the spectators into the rest of a small cell, which can cost more than on a wide face at this coverage. Only a metal atom that is added, bare or in a complex, may bond to spectators, and not if one of its ligands is their like. Any other bond to one counts as another species, and so as another step. Whether such a layer would form, or last at a process's temperature, isn't tested here. Each reactant and product is at its lowest found, in a cell of its own with the whole layer. But MoO2Cl2* was sought by landing the free molecule, so a lower form may lie behind a barrier. A path may pass through such a form, and the values still count from the given one.", "the_layer_alone_in_rev-vdW-DF2": {"copies_by_their_bonds": {"I to 1 Mo and 1 Si": 8}}, "search": "The learned potential PET-MAD began 18 scans and 40 guesses with the bonds half made, tried tops in 64 further arrangements of the spectators, and refined the lowest. Another search began from a low pose of MoO2Cl2* that DFT had relaxed, and DFT also tried pulling that apart. DFT tried only the lowest few paths, and a lower one may exist. Moves between sites, of the spectators too, are taken to be faster than the step.", "known_errors": ["Against 15 barriers of small molecules on Ru, Rh, Ir and NiAl, derived from measurements (three are those of functionals that match molecular beams, one of them RPBE), the mean absolute error was 0.41 eV (46% of the mean size) in rev-vdW-DF2, 0.50 (55%) in r²SCAN+rVV10, 0.35 (39%) in optB88-vdW and 0.16 (18%) in RPBE. On average rev-vdW-DF2 put the 7 from the gas 0.56 eV (77%) too low, the 5 splittings on the surface 0.29 eV (31%) too low and the 3 recombinations 0.28 eV (22%) too high. In rev-vdW-DF2, 29 differences between them of over 0.2 eV (0.87 on average) were 58% off, and 86% had the right sign. So rev-vdW-DF2 missed our pass mark (0.2 eV and 25%, with differences under 50% off and 85% right in sign). RPBE met it. Trends between faces are barely tested. No measured case had a halogen, a precursor or a large ligand, or was on Mo or a silicide.", "In all 26 whole reactions that were checked against tabulated enthalpies (of metal halides, carbonyls and RuO₄), all four methods put the way from the gaseous precursor to the film too far uphill, by a mean 1.6 to 1.9 eV a molecule (47% to 57% of the mean size). Their spread doesn't show this error, and how it's shared among the steps is unknown.", "That check is of clean faces. Among spectators only two values were checked, water's binding among O on Ru and CO's barrier to burning among O on Rh (with 0.44 of a layer, against the measured 0.5), and the mean absolute error was 0.18 eV (20% of the mean size) in rev-vdW-DF2, 0.33 (37%) in r²SCAN+rVV10, 0.18 (21%) in optB88-vdW and 0.27 (30%) in RPBE. These are too few for a pass.", "A lower arrangement may exist. A fragment that is no step's reactant has seldom had such a start.", "Of 161 random states and tops on covered faces, a search twice as long from another seed found one lower by over 0.1 eV for 29 (18%), by 1.12 eV at most, and only a higher one for 25. It found one for 1 of the 2 that had none.", "In 14 random cases with no spin in the narrower cells, VASP's r²SCAN+rVV10 gave the saddles' heights over their two ends within 0.008 eV of this program's on average (1.0% of their mean size), and 0.04 eV at worst."], "outcome": "The top is a saddle that was converged on DFT's forces, with a negative curvature along its mode. DFT relaxations from its two sides gave the structures before and after it. Those could stop at 0.05 eV/Å, so either may be a shelf and no true minimum.", "top_above_the_reactants_eV": {"covered": {"rev-vdW-DF2": 0.62, "r²SCAN+rVV10": 0.57, "optB88-vdW": 0.74, "RPBE": 0.97, "range": "0.40 eV, 55% of their mean size (0.17 eV without RPBE)"}, "clean": {"rev-vdW-DF2": 0.72, "r²SCAN+rVV10": 0.72, "optB88-vdW": 0.7, "RPBE": 0.55}}, "top_above_the_free_molecule_eV": {"covered": {"rev-vdW-DF2": -0.03, "r²SCAN+rVV10": -0.22, "optB88-vdW": 0.0, "RPBE": 2.47, "range": "2.69 eV, 396% of their mean size (0.22 eV without RPBE)", "signs": "differ, but only by RPBE's"}, "clean": {"rev-vdW-DF2": -2.25, "r²SCAN+rVV10": -2.47, "optB88-vdW": -2.26, "RPBE": -0.42}}, "rise_of_the_top_from_the_clean_face_eV": {"rev-vdW-DF2": 2.22, "r²SCAN+rVV10": 2.25, "optB88-vdW": 2.25, "RPBE": 2.89, "range": "0.67 eV, 28% of their mean size (0.03 eV without RPBE)", "signs": "agree"}, "entrance": "PET-MAD pressed the molecule through the layer onto the slab and lifted it off in several ways, and DFT relaxed only the highest point of the lowest one or two, with the height of its centre held and springs that keep its bonds from stretching far, which can raise it. A point whose layer then moved by over 0.8 Å is passed over, so the easiest way in may be lower. It lay 1.7 Å from the slab, and at 0.03 eV against the free molecule in rev-vdW-DF2. So no clear barrier over the gas was seen, but the potential may hide one further in. In rev-vdW-DF2 it takes 2.4 eV/Å to hold it there, so it's on a steep slope, and the top lies elsewhere.", "rates": {"about": "By transition-state theory, at kT/h over the highest in free energy of the top and the two sides, with no tunnelling, diffusion or count of equivalent paths. Where two fragments meet, a constant is per site, and is to be multiplied by both coverages. The adsorbate's atoms vibrate harmonically on a rigid slab, with imaginary modes and those under 50 cm⁻¹ raised to that, which understates the entropy of what is loosely bound. They leave out the layer's own vibrations and the entropy of its arrangements. The products apart have no energy here, so no rise to them is counted.", "°C": [200, 300, 400], "forward": {"rev-vdW-DF2_zero_point_change_to_the_top_eV": -0.01, "rev-vdW-DF2_prefactor_over_the_top_at_300_°C_per_s": "1.7e+12", "log10_rate_constant_per_s": {"rev-vdW-DF2": [5.7, 6.9, 7.7], "r²SCAN+rVV10": [6.3, 7.3, 8.1], "optB88-vdW": [4.5, 5.8, 6.8], "RPBE": [2.0, 3.8, 5.1], "range": [4.3, 3.5, 3.0], "range_without_RPBE": [1.8, 1.5, 1.3]}}, "from_the_gas": {"about": "Of an ideal gas that is trapped at every collision, and then either leaves or takes this step, on 15 sites a nm². It assumes a free way to where the path begins, which may be a ready hole in the layer, so the real chance may be orders of magnitude lower.", "collisions_per_site_and_s_at_10_Pa": [5700.0, 5200.0, 4800.0], "log10_chance_per_collision_if_the_way_in_is_free": {"rev-vdW-DF2": [-6.7, -6.6, -6.5], "r²SCAN+rVV10": [-4.7, -5.0, -5.1], "optB88-vdW": [-7.0, -6.8, -6.7], "RPBE": [-33.3, -28.6, -25.2], "range": [28.6, 23.6, 20.1], "range_without_RPBE": [2.3, 1.8, 1.6]}}}, "in_rev-vdW-DF2": {"apart": {"MoO2Cl2*": "Mo to 2 Si; Cl to 1 Mo; O to 1 Si (×2); Mo to a spectator's I"}, "along_the_path": {"before": {"eV_against_the_top_on_the_structures_mesh": -0.07, "parting_Mo1–O5_Å": 2.42, "bonded": "Mo to 3 Mo and 3 Si; Cl to 1 Si; O to 1 Mo and 1 Si; O to 2 Mo and 1 Si"}, "top": {"eV_against_the_top_on_the_structures_mesh": 0.0, "parting_Mo1–O5_Å": 3.2, "bonded": "Mo to 3 Mo and 2 Si; O to 1 Mo and 1 Si; O to 2 Mo and 1 Si"}, "after": {"eV_against_the_top_on_the_structures_mesh": -0.13, "parting_Mo1–O5_Å": 3.27, "bonded": "Mo to 3 Mo and 2 Si; O to 1 Mo and 1 Si; O to 2 Mo and 1 Si; Mo to a spectator's I"}}, "at_the_top": {"bonds_to_the_slab_Å": {"Mo1–Si(s)": [2.52, 2.56], "Mo1–Mo(s)": [2.71, 3.01, 3.37], "O4–Si(s)": [1.74], "O4–Mo(s)": [2.09], "O5–Si(s)": [1.68], "O5–Mo(s)": [2.13, 2.15]}, "own_bonds_Å": {"Mo1–Cl2": 2.39, "Mo1–Cl3": 2.35, "Mo1–O4": 2.01}, "bader_charge_e": -2.54, "bader_charges_e": {"Mo1": 1.17, "Cl2": -0.54, "Cl3": -0.5, "O4": -1.29, "O5": -1.38}, "work_function_eV": {"the_layer_alone": 4.83, "with_it": 5.24}, "wavenumbers_cm-1": "73 81 112 122 139 170 185 289 317 336 393 465 480 539 613", "to_the_nearest_spectators_Å": ["Cl3–I(l) 3.31", "O5–I(l) 3.31", "O4–I(l) 3.35"], "structure_Å": "Mo1 0.00 0.00 1.25; Cl2 0.49 -1.48 3.06; Cl3 -0.69 1.43 2.99; O4 1.98 0.32 1.14; O5 2.18 -2.05 0.14; Mo(s) 1.06 -1.46 -1.59; Mo(s) -0.94 -0.02 -1.61; Mo(s) 1.47 1.27 -0.64; Si(s) -0.92 2.05 0.03; Si(s) -0.97 -2.00 0.06; Si(s) 3.12 -0.67 0.27; Mo(s) 3.07 -2.95 -1.58; I(l) 0.80 4.29 2.26; I(l) 4.74 -1.45 2.16; I(l) 4.32 2.52 2.10"}}, "notes": ["MoO2Cl2* is bound differently on the clean face (Mo to 3 Mo and 3 Si; Cl to 1 Mo (×2); O to 1 Mo and 1 Si (×2)), so the two faces' values are of unlike states.", "In RPBE the reactant lies above the free molecule at this structure, so barriers and rates from that state mean little there."], "doubts": ["Some of these results are doubtful; see the notes after them."], "notes_on_the_results": {"doubts": ["On PET-MAD 12 of 112 starts of MoO2Cl2* on the clean face broke up, so it may split as it lands. Its state is only the lowest that stayed whole.", "On a rigid slab the saddle has no imaginary mode, so its lowest one is left out of the rates."]}, "run_times": ["a search for a fragment's layers with the learned potential PET-MAD (84 atoms): 1,198 s on 16 vCPUs (AMD EPYC).", "anneals by molecular dynamics, and relaxations with a learned potential, and not DFT (80 atoms): 90 s on one shared H100.", "relaxations with a learned potential, and not DFT (80 atoms): 1 s on one shared H100.", "rev-vdW-DF2 relaxation of a slab in our DFT code, 4 runs (80 atoms): 91 to 261 s each on 16 vCPUs (AMD EPYC).", "rev-vdW-DF2 single point on a slab in our DFT code, with a search for lower electronic states, 3 runs (80 to 85 atoms): 39 to 391 s each on 16 vCPUs (AMD EPYC, Intel Xeon).", "a search for a fragment's poses with the learned potential PET-MAD (77 atoms): 791 s on 16 vCPUs (AMD EPYC).", "a search for a step's saddles with the learned potential PET-MAD, 3 runs (77 to 85 atoms): 993 to 1,446 s each on 16 vCPUs (AMD EPYC, Intel Xeon).", "a search for a fragment's poses among spectators with the learned potential PET-MAD (85 atoms): 645 s on 16 vCPUs (AMD EPYC).", "rev-vdW-DF2 search for a saddle and its ends in our DFT code, with the learned potential PET-MAD choosing the steps, 3 runs (85 atoms): 544 to 10,586 s each on 16 vCPUs (AMD EPYC, Intel Xeon).", "r²SCAN+rVV10 single point on a slab in our DFT code, with a search for lower electronic states, 2 runs (80 to 85 atoms): 170 to 255 s each on 16 vCPUs (AMD EPYC, Intel Xeon).", "optB88-vdW single point on a slab in our DFT code, with a search for lower electronic states, 2 runs (80 to 85 atoms): 62 to 84 s each on 16 vCPUs (AMD EPYC).", "RPBE single point on a slab in our DFT code, with a search for lower electronic states, 2 runs (80 to 85 atoms): 51 to 55 s each on 16 vCPUs (AMD EPYC).", "rev-vdW-DF2 force constants of an adsorbate by finite differences in our DFT code (85 atoms): 534 s on 16 vCPUs (AMD EPYC)."]}